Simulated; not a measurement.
{"formula": "La3In4", "space_group": "Immm", "property": "orbital make-up of the electronic states", "method": {"name": "r²SCAN, with Löwdin's projections of the states", "program": "our DFT code", "known_error": "In our tests on 61 crystals, our DFT code and VASP agreed within 0.05 eV on a centre and 1 point on a share nine times in ten, but another choice of orbitals often changes a share by 10 to 60% of itself, and typically moves a centre by 0.1 eV, or by 0.3 for an early metal's d and 0.7 for a metal's p."}, "notes": ["Our DFT code projects the states on free atoms' orbitals, made orthogonal by Löwdin's method, and our own script averages over energy, so counts and shares are approximate.", "A shell's centre is the mean energy of the middle 80% of its filled states, over all its element's atoms, and its marks are the means around their 10% and 90% points. Its count includes its share of the bonds, so a formally empty shell has one too.", "Energies are from the Fermi level, and states are counted down to −12 eV, or −17 for La 5d, In 5s and In 5p. A shell may have gaps between its marks, so its centre is a mean and needn't be a level. Weight in a distant band can pull a mark far out, and the centre too.", "Densities of states are of both spins, and are converged to about 5%, except beside narrow peaks and in dips. Those at the Fermi level are averaged over about 0.1 eV, so beside a steep edge they take in its tail.", "The rest of the states lies in shells that aren't named, such as most elements' outer s, or in no orbital, as between the atoms. Most metals' empty p shells aren't projected on, so their neighbours' counts and shares take in part of that weight.", "The d shell of La is wide enough to take in part of the neighbours' states, so its weight in the filled states and at the Fermi level can be too high.", "The f shell of La is empty in the free atom, so its count is mixed in from other states, and its weight in the filled states and at the Fermi level depends much on the projection.", "These states are calculated without spin–orbit coupling, which would split In 5p."], "caution": "The crystal's structure or ground state is in some doubt; see the notes after the results.", "structure": {"cell": {"a": 4.655, "b": 4.643, "c": 20.653}, "sites": [["La", "2a", 0, 0, 0], ["La", "4j", 0.5, 0, 0.3126], ["In", "4i", 0, 0, 0.4331], ["In", "4j", 0.5, 0, 0.1462]], "relaxed_in": "r²SCAN", "starting_structure": "a calculated one from the Alexandria database"}, "values": {"filled_shells": {"La 5d": {"electrons_per_atom": 2.0, "centre_eV": -1.27, "lower_mark_eV": -5.0, "upper_mark_eV": -0.2}, "La 4f": {"electrons_per_atom": 0.1, "centre_eV": -0.9, "lower_mark_eV": -3.4, "upper_mark_eV": -0.2}, "In 5s": {"electrons_per_atom": 1.1, "centre_eV": -5.5, "lower_mark_eV": -7.3, "upper_mark_eV": -2.7}, "In 5p": {"electrons_per_atom": 2.2, "centre_eV": -1.66, "lower_mark_eV": -5.3, "upper_mark_eV": -0.3}}, "states_at_the_fermi_level_per_eV_per_atom": 0.65, "mean_states_per_eV_per_atom_in_ranges_from_the_fermi_level": {"−1.5 to 0 eV": 0.93, "−0.3 to 0 eV": 0.97, "0 to 0.3 eV": 0.56, "0 to 1.5 eV": 0.66}, "shares_at_the_fermi_level_percent": {"La 5d": 65, "In 5p": 26, "La 4f": 4, "In 5s": 1, "the rest": 3}, "states_at_the_fermi_level_per_eV_per_atom_of_its_element": {"La 5d": 0.99, "La 4f": 0.059, "In 5s": 0.012, "In 5p": 0.3}}, "ground_state": {"method": "r²SCAN", "program": "our DFT code", "energy_above_hull_meV_per_atom": 37, "magnetic_order": "ferromagnetic", "kind_of_order_is_decided_in_this_method": false}, "notes_on_the_results": {"notes": ["Within 1.5 eV of the Fermi level the density of states, per eV and atom and averaged over about 0.1 eV, is highest (1.93) at the upper end of that range. Within 1.5 eV of the Fermi level it is lowest (0.44) at +1.05 eV.", "The remaining notes are on the crystal's structure and ground state.", "The crystal's relaxation moved far from the starting structure.", "The magnetic order is undecided, since the lowest states are too close to rank with confidence. DFT often gives a metal weak moments that the real one lacks, so this one's may not be real."]}, "run_times": {"this_property": ["Our DFT code, r²SCAN single point with density of states (7 atoms, 8×8×8 k-mesh, 15×15×15 k-mesh for the density of states, spin-polarised): 97 s on 16 vCPUs (AMD EPYC)."]}}